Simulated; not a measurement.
{"formula": "CrP2O8", "space_group": "C2/c", "property": "band gap", "method": {"name": "HSE06, without phonons or spin–orbit coupling", "program": "dft", "known_error": "In our tests on 44 magnetic insulators of 3d metals, HSE06 missed the measured gap, mostly an edge of absorption, by 0.7 eV on average, and was usually too wide."}, "notes": ["The least direct gap is taken within one spin.", "HSE06's band edges were sought on its k-mesh, at points where the ground state's bands lie at or near their edges, and where its own levels pointed to a narrower gap. So a place that symmetry doesn't fix is usually taken from those bands, and is only rough.", "HSE06 can hold up moments and open a false gap in a compound that is really a metal, as many with one d electron or a mixed valence are.", "Coordinates of k are in the reciprocal axes of the conventional cell.", "The remaining notes are on the crystal's structure and ground state.", "r²SCAN can choose the wrong magnetic order, or give one to a crystal that really has none."], "caution": "The crystal's structure or ground state is in some doubt; see the notes after the results.", "structure": {"cell": {"a": 8.979, "b": 4.853, "c": 13.502, "beta": 106.74}, "sites": [["Cr", "4a", 0, 0, 0], ["P", "8f", 0.1267, 0.4645, 0.3896], ["O", "8f", 0.0302, 0.2052, 0.39], ["O", "8f", 0.0868, 0.3114, 0.9551], ["O", "8f", 0.0854, 0.4318, 0.7707], ["O", "8f", 0.2028, 0.0998, 0.5876]], "relaxed_in": "r²SCAN", "starting_structure": "a calculated one from the Alexandria database"}, "values": {"band_gap_eV": 1.91, "gap_type": "indirect", "valence_top_at": "near k = (0.75, 0.18, −0.78)", "conduction_bottom_at": "zone-boundary point k = (1, 0, 0)", "least_direct_gap_eV": 2.01, "least_direct_gap_at": "zone-boundary point k = (1, 0, 0)"}, "ground_state": {"method": "r²SCAN", "program": "dft", "energy_above_hull_meV_per_atom": 139, "band_gap_eV": 0.18, "magnetic_order": "ferromagnetic", "kind_of_order_is_decided_in_this_method": false}, "notes_on_the_results": {"notes": ["At their nearest, the two edges' k-points lie 0.29 Å⁻¹ apart.", "Both edges belong to the majority spin.", "The remaining notes are on the crystal's structure and ground state.", "The magnetic order is undecided, since the lowest states are too close to rank with confidence."]}, "run_times": {"this_property": ["HSE06 single point with band energies (22 atoms, 30 k-points, bands at 7 k-points, spin-polarised): 73 s on 16 vCPUs (AMD EPYC)."]}}